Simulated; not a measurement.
{"formula": "CaYRhAg", "space_group": "P4mm", "property": "electric field gradients and quadrupole couplings", "method": {"name": "r²SCAN", "program": "dft", "known_error": "In our tests on 74 crystals, 83 quadrupole couplings of various elements lay typically 10% from the measured ones, and within 25% four times in five, though small ones can be far off."}, "notes": ["The gradients are for atoms at rest. Vzz is the tensor's principal value of largest size. A coupling is the size of eQVzz/h, for the isotope's tabulated quadrupole moment Q (Stone, IAEA, INDC(NDS)-0833, 2021)."], "caution": "Some of these results are doubtful; see the notes after them.", "values": {"sites": {"Ca": {"Vzz_1e21_V_per_m2": -0.84, "asymmetry": 0.0, "Vzz_axis": "along c (towards a neighbouring Y)", "isotope": "43Ca", "quadrupole_coupling_size_MHz": 0.827, "highest_NQR_line_MHz": 0.177}, "Y": {"Vzz_1e21_V_per_m2": 1.17, "asymmetry": 0.0}, "Rh": {"Vzz_1e21_V_per_m2": 0.72, "asymmetry": 0.0}, "Ag": {"Vzz_1e21_V_per_m2": null}}}, "structure": {"cell": {"a": 3.482, "c": 7.322}, "sites": [["Ca", "1a", 0, 0, 0], ["Y", "1a", 0, 0, 0.457], ["Rh", "1b", 0.5, 0.5, 0.2554], ["Ag", "1b", 0.5, 0.5, 0.7206]], "relaxed_in": "r²SCAN", "starting_structure": "a calculated one from the Alexandria database"}, "ground_state": {"method": "r²SCAN", "program": "dft", "energy_above_hull_meV_per_atom": 94, "magnetic_order": "none"}, "notes_on_the_results": {"notes": ["In 10²¹ V/m², Vzz comes out as −0.01 (asymmetry 0.00) at Ag. That isn't given as a value, since it changes much with the k-points.", "At Y and Rh, a coarser mesh of k-points may change the gradient by up to a quarter, or by 0.04 × 10²¹ V/m² where it is small."]}, "run_times": {"this_property": ["r²SCAN single point with electric field gradients (4 atoms, 11,264 k-points): 48 s on 16 vCPUs (Intel Xeon).", "r²SCAN single point with electric field gradients (4 atoms, 4,536 k-points): 67 s on 4 vCPUs (Intel Xeon).", "Together these used 17 vCPU-minutes."]}}